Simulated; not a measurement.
{"formula": "Sr2Cu4SbAs3", "space_group": "P-4m2", "property": "Mössbauer parameters", "of": {"nucleus": "121Sb"}, "method": {"name": "r²SCAN", "program": "dft", "known_error": "In our tests its isomer shifts missed 16 measured ones by 0.5 mm/s on average, and its quadrupole couplings missed 83 measured ones of various elements, three of them Sb's, by 10% in the median."}, "notes": ["The parameters are for atoms at rest. Velocities are for the γ ray of 37.13 keV. The coupling is eQVzz, for the ground level's tabulated quadrupole moment Q of −543 mb (Stone, IAEA, INDC(NDS)-0833, 2021).", "The isomer shift is against InSb, from the density at the nucleus by a straight line that is fitted to the measured shifts of 16 sites. In our tests that line put InSb itself at +0.47 mm/s, and not at zero. How well it ranks similar crystals hasn't been tested.", "Spin–orbit coupling is left out, which can move the gradients at and beside Sb. In our tests it moved some heavy elements' by next to nothing, and Bi's in Bi₂Se₃ by over half."], "values": {"sites": {"Sb": {"isomer_shift_mm_per_s": -0.82, "quadrupole_coupling_mm_per_s": 12.69, "Vzz_1e21_V_per_m2": -28.9, "asymmetry": 0, "Vzz_axis": "along c"}}}, "structure": {"cell": {"a": 4.344, "c": 10.347}, "sites": [["Sr", "2g", 0, 0.5, 0.2331], ["Cu", "1a", 0, 0, 0], ["Cu", "1b", 0.5, 0.5, 0], ["Cu", "2g", 0, 0.5, 0.6402], ["Sb", "1c", 0.5, 0.5, 0.5], ["As", "1d", 0, 0, 0.5], ["As", "2g", 0, 0.5, 0.873]], "relaxed_in": "r²SCAN", "starting_structure": "a calculated one from the Alexandria database"}, "ground_state": {"method": "r²SCAN", "program": "dft", "energy_above_hull_meV_per_atom": 17, "magnetic_order": "none"}, "notes_on_the_results": {"notes": ["By Löwdin's projections, Sb's valence shell holds 1.64 s and 3.53 p electrons, of which the p orbital along the axis of Vzz holds 1.40 electrons, and the two across it 1.07 each on average. These counts move charge from anions to cations, so they compare only between sites with like neighbours, and to about 0.03 electron. In our tests such counts followed large changes of a gradient, but not always those of about 10%. In a few test crystals an s electron was worth about −19 mm/s of shift, and a p electron +1."]}, "run_times": {"this_property": ["r²SCAN single point with electric field gradients (10 atoms, 2,000 k-points): 34 s on 16 vCPUs (AMD EPYC).", "r²SCAN single point with electric field gradients (10 atoms, 968 k-points): 71 s on 4 vCPUs (AMD EPYC).", "r²SCAN single point (10 atoms, 432 k-points): 57 s on 4 vCPUs (AMD EPYC).", "Together these used 18 vCPU-minutes."]}}